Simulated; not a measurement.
{"formula": "VAlGe", "space_group": "Fdd2", "property": "electric field gradients and quadrupole couplings", "method": {"name": "r²SCAN", "program": "dft", "known_error": "In our tests on 74 crystals, none a known magnet or with a U, 83 quadrupole couplings lay typically 10% from the measured ones, but small ones can be far off, and in four salts with nearly degenerate d orbitals Fe's Mössbauer splittings were mostly 1.6 to 3 times too large."}, "notes": ["The gradients are for atoms at rest. Vzz is the tensor's principal value of largest size. A coupling is the size of eQVzz/h, for the isotope's tabulated quadrupole moment Q (Stone, IAEA, INDC(NDS)-0833, 2021).", "The gradients are those of the magnetic state, whose order, uneven filling of the orbitals or slight distortion can give a site a gradient or an asymmetry that the structure's symmetry forbids. Where it makes a site's atoms differ, the largest is given. An NQR line leaves out the hyperfine field of that order, which would split it."], "caution": "Some of these results are doubtful; see the notes after them.", "values": {"sites": {"V": {"Vzz_1e21_V_per_m2": -1.5, "asymmetry": 0.27, "isotope": "51V", "quadrupole_coupling_size_MHz": 1.88, "highest_NQR_line_MHz": 0.401}, "Al": {"Vzz_1e21_V_per_m2": -2.27, "asymmetry": 0.14, "Vzz_axis": "at 16° to its shortest bond (to V)", "isotope": "27Al", "quadrupole_coupling_size_MHz": 8.03, "highest_NQR_line_MHz": 2.4}, "Ge": {"Vzz_1e21_V_per_m2": -7.71, "asymmetry": 0.03, "isotope": "73Ge", "quadrupole_coupling_size_MHz": 36.5, "highest_NQR_line_MHz": 6.09}}}, "structure": {"cell": {"a": 4.858, "b": 8.676, "c": 8.265}, "sites": [["V", "8a", 0, 0, 0], ["Al", "8a", 0, 0, 0.3323], ["Ge", "8a", 0, 0, 0.6734]], "relaxed_in": "r²SCAN", "starting_structure": "a calculated one from the Alexandria database"}, "ground_state": {"method": "r²SCAN", "program": "dft", "energy_above_hull_meV_per_atom": 45, "magnetic_order": "antiferromagnetic"}, "notes_on_the_results": {"notes": ["Among the atoms of Al, Vzz lies along 2 different directions.", "By Löwdin's projections, Al's p orbital along the axis of Vzz holds 0.83 electrons, and the two across it 0.69 each on average. These counts move charge from anions to cations, so they compare only between sites with like neighbours, and to about 0.03 electron. In our tests an imbalance of under 0.2 electron followed the gradient poorly.", "At V and Ge, a coarser mesh of k-points may change the gradient by up to a quarter, or by 0.04 × 10²¹ V/m² where it is small.", "The remaining notes are on the crystal's structure and ground state.", "Another structure of this formula, one built by analogy with a form of MnAlGe, in space group P4/nmm, lies 22 meV per atom below the crystal.", "Only some starts reach its moments, and DFT often gives such a metal moments that the real one lacks, so this one's may not be real.", "In its magnetic order, a distortion strains the crystal by up to 0.6%, which is averaged out in the structure that is given."]}, "run_times": {"this_property": ["r²SCAN single point with electric field gradients, 2 runs (12 atoms, spin-polarised): 79 s (480 k-points) and 3.2 min (1,120 k-points) on 16 vCPUs (AMD EPYC).", "r²SCAN single point (12 atoms, 540 k-points, spin-polarised): 1.8 min on 16 vCPUs (AMD EPYC).", "Together these used 1.7 vCPU-hours."]}}